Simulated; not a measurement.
{"title": "Electromigration barriers: the Al adatom on Al2Ca(100)", "crystal": {"formula": "Al2Ca", "structure": "C15", "space group": "Fd-3m (227)", "r²SCAN conventional cell's edges in Å, and its angles": [7.983, 7.983, 7.983, 90.0, 90.0, 90.0]}, "face": "An ideal cut, bare and relaxed, with no search for a reconstruction or segregation. It has Ca outermost. Of this plane's 2 ideal cuts it's the lowest in r²SCAN, at the exact composition. Those cuts are all between whole layers. A face with only part of its top layer wasn't among them, and can be lower.", "method": "Plane-wave PAW DFT, in a periodic slab of 64 atoms, 10.0 Å thick, with its lowest layers held, about 15 Å of vacuum and a dipole correction, at the perfect crystal's lattice at 0 K, with no spin–orbit coupling or zero-point energy. The learned potential PET-MAD proposed the starting structures, and gives none of the values. Structures and vibrations are r²SCAN's, without spin, with 0.25 eV of Gaussian smearing and k-points about 0.20 Å⁻¹ apart. Energies are single points on an interpolated mesh that is twice as fine, extrapolated from 0.15 eV of smearing to none, each with a search for lower electronic and magnetic states at 0.28 Å⁻¹. PBEsol and RPBE take those structures, scaled to their own volumes of the crystal. The smooth cutoff's middle is 360 eV in r²SCAN and 360 eV in the others. The vibrations of the saddle of hop 3, the saddle of hop 4 and the saddle of hop 6 were run separately, in 7 minutes on an H100, and aren't among its listed runs.", "lab_check": "This method missed its lab check. The main method differed from 11 measured barriers of a metal's own adatom, on faces of Al, Cu, Ir, Rh and W, by 22% on average (9 too high), and gave no value for 1 more. Our limit for passing is 20%. Vacancies, formation energies and compounds' faces are unchecked.", "our_tests": "In r²SCAN, on pure metals, larger slabs moved 47 defects' easiest barriers on average by 5% of their mean size (0.29 eV at most, and 8 by over 10%), their formation energies by 10% (0.22 eV, and 22), and 39 activation energies by 4% (0.28 eV, and 7). Denser k-points moved barriers and activation energies by under 1% on average, and δD's prefactor by up to twofold. Compounds' faces weren't tested so. A search can miss a lower form or route. ", "about": "As this defect travels it carries 1 Al atom with it. A migration barrier is the highest saddle of the lowest route found on which the defect advances without end, over the lowest form that has the same atoms, which needn't lie on that route. How much it carries depends on its number too, so the activation energy adds its formation energy, with atoms taken from or given to the bulk. That is an effective energy at 300 °C, with the chemical potentials that the bulk's single defects set at the exact composition. δD is its number per area in equilibrium, with its vibrations' entropy, times its diffusion coefficient and an atom's volume, on a terrace with no steps or thermal expansion. Neither δD nor the activation energy is given where it forms for under 0.15 eV in this slab, since a face with so cheap a defect wouldn't stay as it was cut. Rates are from classical harmonic transition-state theory, with the forms in equilibrium with each other, and are poor for barriers under about 0.15 eV. All methods use r²SCAN's vibrations of all the free atoms, in which any mode under 0.9 THz counts as that, but for a saddle's unstable one. Diffusion is that of a walk on the listed hops. A hop with no prefactor of its own takes that of r²SCAN's limiting one, and a form with no vibrations of its own takes the entropy of r²SCAN's lowest. The walk's count of parallel paths can be threefold off. The temperatures stand for a working chip, an accelerated test and the hottest step in making its wiring, at zero pressure. The current's force isn't calculated here. Lengths are in Å, volumes in Å³, charges in e and moments in μB. Bader charges are rough, and are left out where the program found their basins unstable.", "search": {"about": "The potential tried the extra atom's hops, alone and in exchange with a neighbour. The defect could have at most two further misplaced atoms or empty sites, within about 5 Å, and no deeper than 1.6 Å. That width left out its displaced neighbours. A second search, from another seed, went on from the first. It sought no saddle over 7 eV. r²SCAN screened the likely hops by single points, and refined the lowest routes by climbing-image elastic bands.", "on the potential": {"forms": 3, "elastic bands": 37}, "in r²SCAN": {"single points": 11, "relaxations": 3, "elastic bands": 6}}, "supercell": [[11.2896, 0.0, 0.0], [0.0, 11.2896, 0.0], [0.0, 0.0, 25.0]], "top layers of the clean face, in r²SCAN": {"Al": {"mean Bader charge": -0.93}, "Ca": {"mean Bader charge": 1.28}}, "forms, with energies over each method's lowest": [{"form": 1, "energy, eV": {"r²SCAN": 0.0, "PBEsol": 0.0, "RPBE": 0.0}, "in r²SCAN": {"parts": [{"part": "Al adatom", "height over the top": 0.72, "straight beneath": "Al, 7.7 down", "neighbours": {"Al": "2 at 2.59", "Ca": "1 at 3.20, 2 at 3.23"}, "Bader charge": -0.56}], "structure": {"elements, in order": "Al16Ca12Al25Ca12", "positions": [[0.0, 4.2336, 7.4979], [0.0, 1.4112, 7.4979], [1.4112, 0.0, 9.4936], [4.2336, 0.0, 9.4936], [0.0, 9.8784, 7.4979], [0.0, 7.056, 7.4979], [1.4112, 5.6448, 9.4936], [4.2336, 5.6448, 9.4936], [5.6448, 4.2336, 7.4979], [5.6448, 1.4112, 7.4979], [7.056, 0.0, 9.4936], [9.8784, 0.0, 9.4936], [5.6448, 9.8784, 7.4979], [5.6448, 7.056, 7.4979], [7.056, 5.6448, 9.4936], [9.8784, 5.6448, 9.4936], [2.8224, 0.0, 6.5], [2.8224, 2.8224, 8.4957], [0.0, 2.8224, 10.4915], [2.8224, 5.6448, 6.5], [2.8224, 8.4672, 8.4957], [0.0, 8.4672, 10.4915], [8.4672, 0.0, 6.5], [8.4672, 2.8224, 8.4957], [5.6448, 2.8224, 10.4915], [8.4672, 5.6448, 6.5], [8.4672, 8.4672, 8.4957], [5.6448, 8.4672, 10.4915], [2.838, 1.4246, 11.4778], [2.8181, 4.227, 11.4962], [4.2247, 2.8195, 13.5364], [1.4252, 2.821, 13.5433], [0.0102, 1.3405, 15.4431], [2.8181, 7.0626, 11.4962], [2.838, 9.865, 11.4778], [4.2247, 8.4702, 13.5364], [1.4252, 8.4687, 13.5435], [0.0102, 9.9492, 15.4435], [0.0286, 7.1647, 15.521], [8.4662, 1.4175, 11.4961], [8.4662, 4.2268, 11.5015], [9.868, 2.7855, 13.5304], [7.0612, 2.8235, 13.5562], [5.6016, 4.254, 15.484], [5.6438, 1.3893, 15.5047], [8.4661, 7.0628, 11.5015], [8.4662, 9.8722, 11.4961], [9.868, 8.5042, 13.5304], [7.0611, 8.4662, 13.5562], [5.6437, 9.9003, 15.5046], [5.6015, 7.0356, 15.4839], [0.0285, 4.1249, 15.521], [-1.2302, 5.6449, 17.2055], [0.0103, 0.0, 12.4519], [2.8302, 0.0, 14.3962], [2.8337, 2.7745, 16.5066], [-0.0083, 5.6448, 12.5098], [2.8167, 5.6448, 14.4522], [2.8337, 8.5151, 16.5068], [5.6539, 0.0, 12.4841], [8.4644, 0.0001, 14.4585], [8.4944, 2.8943, 16.568], [5.6443, 5.6448, 12.4851], [8.4499, 5.6449, 14.4422], [8.4944, 8.3956, 16.5681]]}}}, {"form": 2, "energy, eV": {"PBEsol": 0.4, "RPBE": 0.33}, "in r²SCAN": {"parts": [{"part": "Al on Ca's site", "site's depth under the top": 0.0}, {"part": "Ca adatom", "height over the top": 1.09, "straight beneath": "Al, 3.9 down", "neighbours": {"Al": "1 at 2.95, 2 at 3.01"}}], "the parts' distances from each other, from an antisite's lattice site": [1.92], "other atoms far off any site, with that distance": [["Al", 1.05]]}}, {"form": 3, "energy, eV": {"r²SCAN": 0.57, "PBEsol": 0.56}, "in r²SCAN": {"parts": [{"part": "Al adatom", "height over the top": 1.24, "straight beneath": "Ca, 7.2 down", "neighbours": {"Al": "2 at 2.65", "Ca": "2 at 3.10"}}]}}], "hops, with energies likewise": [{"hop": 1, "from form": 1, "to form": 1, "moves": ["Al goes 2.46 Å"], "saddle, eV": {"r²SCAN": 0.26, "PBEsol": 0.3, "RPBE": 0.26}}, {"hop": 2, "from form": 1, "to form": 1, "moves": ["Al goes 3.18 Å"], "saddle, eV": {"r²SCAN": 0.81, "PBEsol": 0.62, "RPBE": 0.69}, "r²SCAN Vineyard prefactor from form 1, THz": 22.0}, {"hop": 3, "from form": 2, "to form": 2, "moves": ["Ca goes 3.18 Å", "Al goes 2.0 Å"], "saddle, eV": {"r²SCAN": 0.81, "PBEsol": 0.59, "RPBE": 0.69}, "r²SCAN Vineyard prefactor from form 1, THz": 60.0}, {"hop": 4, "from form": 2, "to form": 3, "moves": ["Al goes 2.4 Å", "Ca goes 1.81 Å, from off the sites to Ca's site"], "saddle, eV": {"r²SCAN": 0.82, "PBEsol": 0.79, "RPBE": 0.65}, "r²SCAN Vineyard prefactor from form 1, THz": 4.4}, {"hop": 5, "from form": 1, "to form": 3, "moves": ["Al goes 3.12 Å"], "saddle, eV": {"r²SCAN": 0.92, "PBEsol": 0.83, "RPBE": 0.76}, "r²SCAN Vineyard prefactor from form 1, THz": 27.0, "note": "To within 0.15 Å, its saddle is also that of this hop in another orientation, and they share its rate in the diffusion."}, {"hop": 6, "from form": 1, "to form": 2, "moves": ["Al goes 2.44 Å, from off the sites to Al's site", "Al goes 2.31 Å, from Al's site to off the sites", "Ca goes 1.91 Å, from Ca's site to off the sites"], "saddle, eV": {"r²SCAN": 0.99, "PBEsol": 0.99, "RPBE": 0.82}, "r²SCAN Vineyard prefactor from form 1, THz": 6.0}], "directions": {"along [0-11]": {"the hops in one period of r²SCAN's route, each in some orientation and sense": [5, 5], "limiting hop": {"r²SCAN": 5, "PBEsol": 5, "RPBE": 5}, "migration barrier, eV": {"r²SCAN": 0.92, "PBEsol": 0.83, "RPBE": 0.76, "spread": "0.15 eV, or 18% of their mean size"}, "activation energy, with its formation, eV": {"r²SCAN": 1.18, "PBEsol": 1.29, "RPBE": 1.04, "spread": "0.25 eV, or 21% of their mean size"}, "rates": {"r²SCAN unstable mode, i THz": 3.1, "r²SCAN Vineyard prefactor from form 1, in the fixed cell, THz": 27.0, "log10 of the passages over one such saddle each way, per second, over the number of defects in the lowest form": {"100 °C": {"r²SCAN": 1.1, "PBEsol": 2.2, "RPBE": 3.1, "spread": 2.0}, "300 °C": {"r²SCAN": 5.4, "PBEsol": 6.1, "RPBE": 6.7, "spread": 1.3}, "400 °C": {"r²SCAN": 6.6, "PBEsol": 7.2, "RPBE": 7.7, "spread": 1.1}}}, "log10 of the defect's own diffusion coefficient at 300 °C, in cm²/s": {"r²SCAN": -9.7, "PBEsol": -9.0, "RPBE": -8.3}, "log10 of δD, in cm³/s": {"100 °C": {"r²SCAN": -26.0, "PBEsol": -27.4, "RPBE": -24.1, "spread": 3.3}, "300 °C": {"r²SCAN": -20.5, "PBEsol": -21.3, "RPBE": -19.2, "spread": 2.1}, "400 °C": {"r²SCAN": -18.9, "PBEsol": -19.7, "RPBE": -17.8, "spread": 1.9}}, "limiting saddle, in r²SCAN": {"moving atoms": [{"element": "Al", "off the straight line": 0.59, "neighbours": {"Al": "1 at 2.54, 1 at 3.52, 1 at 3.64", "Ca": "2 at 3.26"}, "Bader charge": -0.44}], "structure": {"elements, in order": "Al16Ca12Al25Ca12", "positions": [[0.0, 4.2336, 7.4979], [0.0, 1.4112, 7.4979], [1.4112, 0.0, 9.4936], [4.2336, 0.0, 9.4936], [0.0, 9.8784, 7.4979], [0.0, 7.056, 7.4979], [1.4112, 5.6448, 9.4936], [4.2336, 5.6448, 9.4936], [5.6448, 4.2336, 7.4979], [5.6448, 1.4112, 7.4979], [7.056, 0.0, 9.4936], [9.8784, 0.0, 9.4936], [5.6448, 9.8784, 7.4979], [5.6448, 7.056, 7.4979], [7.056, 5.6448, 9.4936], [9.8784, 5.6448, 9.4936], [2.8224, 0.0, 6.5], [2.8224, 2.8224, 8.4957], [0.0, 2.8224, 10.4915], [2.8224, 5.6448, 6.5], [2.8224, 8.4672, 8.4957], [0.0, 8.4672, 10.4915], [8.4672, 0.0, 6.5], [8.4672, 2.8224, 8.4957], [5.6448, 2.8224, 10.4915], [8.4672, 5.6448, 6.5], [8.4672, 8.4672, 8.4957], [5.6448, 8.4672, 10.4915], [2.8206, 1.4232, 11.5047], [2.8398, 4.2258, 11.4849], [4.2339, 2.827, 13.5593], [1.4501, 2.7928, 13.5169], [-0.0001, 1.4356, 15.5417], [2.8288, 7.0711, 11.4993], [2.8248, 9.8719, 11.5057], [4.2264, 8.4746, 13.5653], [1.4235, 8.4711, 13.5642], [0.0, 9.9152, 15.5026], [-0.0002, 7.0123, 15.4869], [8.4689, 1.4232, 11.5047], [8.4498, 4.2258, 11.4849], [9.8392, 2.7929, 13.517], [7.0555, 2.827, 13.5595], [5.6446, 4.2592, 15.498], [5.6446, 1.4094, 15.5184], [8.4607, 7.0711, 11.4993], [8.4647, 9.8719, 11.5058], [9.866, 8.4711, 13.5643], [7.0632, 8.4746, 13.5653], [5.6449, 9.9083, 15.5306], [5.645, 7.025, 15.5085], [0.0, 4.2879, 15.2224], [0.0001, 4.1664, 17.763], [-0.0001, -0.0087, 12.4915], [2.8172, 0.0086, 14.4731], [2.759, 2.8797, 16.6023], [-0.0001, 5.6718, 12.427], [2.813, 5.6441, 14.4351], [2.7989, 8.4372, 16.5321], [5.6447, 0.0015, 12.5013], [8.4722, 0.0086, 14.4731], [8.5306, 2.8798, 16.6025], [5.6448, 5.6496, 12.4918], [8.4764, 5.6442, 14.4352], [8.4903, 8.4375, 16.5321]]}}}, "across [0-11]": {"the hops in one period of r²SCAN's route, each in some orientation and sense": [2, 1], "limiting hop": {"r²SCAN": 2, "PBEsol": 2, "RPBE": 2}, "migration barrier, eV": {"r²SCAN": 0.81, "PBEsol": 0.62, "RPBE": 0.69, "spread": "0.19 eV, or 27% of their mean size"}, "activation energy, with its formation, eV": {"r²SCAN": 1.08, "PBEsol": 1.08, "RPBE": 0.97, "spread": "0.11 eV, or 11% of their mean size"}, "rates": {"r²SCAN unstable mode, i THz": 4.0, "r²SCAN Vineyard prefactor from form 1, in the fixed cell, THz": 22.0, "log10 of the passages over one such saddle each way, per second, over the number of defects in the lowest form": {"100 °C": {"r²SCAN": 2.3, "PBEsol": 5.0, "RPBE": 4.0, "spread": 2.7}, "300 °C": {"r²SCAN": 6.2, "PBEsol": 7.9, "RPBE": 7.3, "spread": 1.7}, "400 °C": {"r²SCAN": 7.2, "PBEsol": 8.7, "RPBE": 8.2, "spread": 1.5}}}, "log10 of the defect's own diffusion coefficient at 300 °C, in cm²/s": {"r²SCAN": -8.6, "PBEsol": -6.9, "RPBE": -7.4}, "log10 of δD, in cm³/s": {"100 °C": {"r²SCAN": -24.5, "PBEsol": -24.4, "RPBE": -22.8, "spread": 1.7}, "300 °C": {"r²SCAN": -19.4, "PBEsol": -19.3, "RPBE": -18.3, "spread": 1.1}, "400 °C": {"r²SCAN": -17.9, "PBEsol": -17.9, "RPBE": -17.0, "spread": 0.9}}, "limiting saddle, in r²SCAN": {"moving atoms": [{"element": "Al", "off the straight line": 0.07, "neighbours": {"Ca": "1 at 2.91, 2 at 3.09", "Al": "4 at 3.50"}, "Bader charge": -0.75}], "structure": {"elements, in order": "Al16Ca12Al25Ca12", "positions": [[0.0, 4.2336, 7.4979], [0.0, 1.4112, 7.4979], [1.4112, 0.0, 9.4936], [4.2336, 0.0, 9.4936], [0.0, 9.8784, 7.4979], [0.0, 7.056, 7.4979], [1.4112, 5.6448, 9.4936], [4.2336, 5.6448, 9.4936], [5.6448, 4.2336, 7.4979], [5.6448, 1.4112, 7.4979], [7.056, 0.0, 9.4936], [9.8784, 0.0, 9.4936], [5.6448, 9.8784, 7.4979], [5.6448, 7.056, 7.4979], [7.056, 5.6448, 9.4936], [9.8784, 5.6448, 9.4936], [2.8224, 0.0, 6.5], [2.8224, 2.8224, 8.4957], [0.0, 2.8224, 10.4915], [2.8224, 5.6448, 6.5], [2.8224, 8.4672, 8.4957], [0.0, 8.4672, 10.4915], [8.4672, 0.0, 6.5], [8.4672, 2.8224, 8.4957], [5.6448, 2.8224, 10.4915], [8.4672, 5.6448, 6.5], [8.4672, 8.4672, 8.4957], [5.6448, 8.4672, 10.4915], [2.8224, 1.4317, 11.4861], [2.8224, 4.2327, 11.5109], [4.2284, 2.8311, 13.5487], [1.4165, 2.8311, 13.5486], [0.0223, 1.379, 15.4764], [2.8224, 7.0568, 11.5109], [2.8224, 9.8579, 11.4861], [4.2283, 8.4584, 13.5486], [1.4164, 8.4584, 13.5487], [0.0223, 9.9107, 15.4766], [-0.095, 7.0476, 15.5852], [8.4672, 1.42, 11.4883], [8.4672, 4.2227, 11.4874], [9.8792, 2.8106, 13.5359], [7.0551, 2.8106, 13.5361], [5.7397, 4.242, 15.5852], [5.6226, 1.3788, 15.4767], [8.4672, 7.0669, 11.4874], [8.4672, 9.8696, 11.4883], [9.8793, 8.479, 13.5361], [7.0552, 8.479, 13.5359], [5.6226, 9.9105, 15.4764], [5.7399, 7.0479, 15.585], [-0.095, 4.2418, 15.5849], [-2.8224, 5.645, 17.2789], [0.0097, 0.0, 12.4681], [2.8224, 0.0, 14.4123], [2.8226, 2.8104, 16.5049], [0.0055, 5.6448, 12.5049], [2.8224, 5.6447, 14.4802], [2.8223, 8.4792, 16.5048], [5.6351, 0.0, 12.4681], [8.4672, 0.0001, 14.3767], [8.4671, 2.6374, 16.5717], [5.6393, 5.6448, 12.5049], [8.4672, 5.6448, 14.3677], [8.4673, 8.6525, 16.5718]]}}}}, "for reference, copper's adatom on (111), calculated alike": {"migration barrier, eV": {"r²SCAN": 0.05, "PBEsol": 0.05, "RPBE": 0.05}, "activation energy, with its formation, eV": {"r²SCAN": 0.94, "PBEsol": 0.99, "RPBE": 0.75}}, "doubts": ["In r²SCAN the Ca vacancy on (100) forms for under 0.15 eV, so in equilibrium this face wouldn't stay as it was cut.", "Some of these results are doubtful; see the notes after them."], "notes_on_the_results": {"doubts": ["The search found other magnetic states, lower by up to 0.02 eV in r²SCAN. Their energies are used, but their structures weren't relaxed again. r²SCAN tends to overstate metals' magnetism."]}, "run_times": ["r²SCAN relaxation of the crystal, and its stresses in each functional, in the DFT code (6 atoms): 47 s on 16 vCPUs (AMD EPYC).", "r²SCAN relaxation of the clean face in the DFT code (16 atoms): 15 s on 16 vCPUs (AMD EPYC).", "r²SCAN relaxation, 4 runs (64 to 65 atoms): 8 to 11 s each on one H100.", "r²SCAN single point, with a search for lower electronic states, in the DFT code, 10 runs (64 to 65 atoms): 14 to 33 s each on one H100.", "PBEsol single point, with a search for lower electronic states, in the DFT code (64 atoms): 69 s on 16 vCPUs (AMD EPYC).", "RPBE single point, with a search for lower electronic states, in the DFT code (64 atoms): 302 s on 16 vCPUs (Intel Xeon).", "r²SCAN vibrations in the DFT code (64 atoms): 687 s on 16 vCPUs (Intel Xeon).", "search for forms and paths on a learned potential, 2 runs (65 atoms): 157 to 473 s each on 16 vCPUs (AMD EPYC, Intel Xeon).", "r²SCAN single points on proposed structures in the DFT code, 3 runs (65 atoms): 8 to 20 s each on one H100.", "r²SCAN climbing-image elastic band in the DFT code, 6 runs (65 atoms): 17 to 43 s each on one H100.", "PBEsol single point, with a search for lower electronic states, in the DFT code, 9 runs (65 atoms): 12 to 24 s each on one H100.", "RPBE single point, with a search for lower electronic states, in the DFT code, 9 runs (65 atoms): 12 to 20 s each on one H100.", "r²SCAN vibrations, for some of the atoms, in the DFT code, 6 runs (65 atoms): 34 to 67 s each on one H100."]}